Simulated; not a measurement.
{"formula": "C24H24Cl6Cu2N4O8", "space_group": "P-1", "property": "Bader charges", "method": {"name": "r²SCAN+rVV10, with Bader's analysis of the density", "program": "our DFT code", "known_error": "In our tests on over 100 crystals, our DFT code's and VASP's mean charges of an element differed by 0.01 e in the median, and by about 0.3 e at most, in perchlorates, where our DFT code's match a calculation with all the electrons."}, "notes": ["Sites are numbered by element in the order of the structure's list, and are given only where an element's atoms differ by 0.05 e or more.", "A Bader charge is not an oxidation state: in a salt it's usually smaller, and in an alloy it also counts how the atoms share the space.", "Our own script averages the atoms' charges, and gives any maximum of the density on a bond between two like atoms of a non-metal or metalloid to those atoms.", "The remaining notes are on the crystal's structure and ground state.", "Without a U, the gap in r²SCAN+rVV10 of a compound with moments on an open d shell can be several times too narrow.", "r²SCAN+rVV10 can choose the wrong magnetic order, or give one to a crystal that really has none."], "structure": {"cell": {"a": 7.467, "b": 7.776, "c": 13.638, "alpha": 103.65, "beta": 103.55, "gamma": 89.07}, "sites": [["N", "2i", 0.1182, 0.2871, 0.2108], ["N", "2i", 0.1284, 0.2898, 0.3098], ["H", "2i", -0.0033, 0.7503, 0.5793], ["H", "2i", 0.0358, 0.7703, 0.9383], ["H", "2i", 0.0829, 0.3823, 0.6714], ["H", "2i", 0.0987, 0.9294, 0.437], ["H", "2i", 0.1853, 0.053, 0.025], ["H", "2i", 0.211, 1.0183, 0.5705], ["H", "2i", 0.2716, 0.2576, 0.7163], ["H", "2i", 0.2666, 0.4808, 0.7809], ["H", "2i", 0.2939, 0.8775, 0.7077], ["H", "2i", 0.2619, 0.575, 0.2238], ["H", "2i", 0.317, 0.0437, 0.4727], ["H", "2i", 0.4499, 0.1894, 0.1647], ["Cu", "2i", 0.3748, 0.4165, 0.4234], ["C", "2i", 0.0164, 0.7648, 0.6622], ["C", "2i", 0.0342, 0.778, 0.8597], ["C", "2i", 0.1788, 0.8344, 0.7332], ["C", "2i", 0.1886, 0.8469, 0.8375], ["C", "2i", 0.231, 0.3886, 0.705], ["C", "2i", 0.2302, 0.9535, 0.4938], ["C", "2i", 0.2519, 0.6753, 0.1793], ["C", "2i", 0.3235, 0.0287, 0.0144], ["C", "2i", 0.3271, 0.7839, 0.4968], ["C", "2i", 0.3351, 0.4364, 0.6325], ["C", "2i", 0.3487, 0.9244, 0.9203], ["C", "2i", 0.4727, 0.1044, 0.0936], ["O", "2i", 0.2585, 0.6467, 0.4288], ["O", "2i", 0.2656, 0.3806, 0.5364], ["O", "2i", 0.473, 0.7912, 0.5678], ["O", "2i", 0.4853, 0.5264, 0.6719], ["Cl", "2i", 0.0146, 0.7021, 0.1263], ["Cl", "2i", 0.3666, 0.5982, 0.078], ["Cl", "2i", 0.3555, 0.8763, 0.2628]], "relaxed_in": "r²SCAN+rVV10", "starting_structure": "a measured one from the Crystallography Open Database"}, "values": {"mean_charges_e": {"N": -0.71, "H": 0.09, "Cu": 1.19, "C": 0.39, "O": -1.22, "Cl": -0.19}, "charges_of_unlike_sites_e": {"H1": 0.13, "H2": 0.09, "H3": 0.07, "H4": 0.04, "H5": 0.05, "H6": 0.03, "H7": 0.05, "H8": 0.05, "H9": 0.11, "H10": 0.22, "H11": 0.11, "H12": 0.1, "C1": 0.53, "C2": 0.56, "C3": -0.02, "C4": -0.01, "C5": -0.04, "C6": -0.04, "C7": 0.35, "C8": -0.02, "C9": 1.68, "C10": 1.68, "C11": -0.01, "C12": -0.02}, "mean_basin_volumes_Å3": {"N": 13.4, "H": 6.1, "Cu": 9.3, "C": 9.3, "O": 14.8, "Cl": 30.3}}, "ground_state": {"method": "r²SCAN+rVV10", "program": "our DFT code", "energy_above_hull_meV_per_atom": 301, "magnetic_order": "antiferromagnetic"}, "notes_on_the_results": {"notes": ["The remaining notes are on the crystal's structure and ground state.", "Its volume ends 6% smaller than in the measured structure from which it began. The calculation leaves out thermal and zero-point expansion."]}, "run_times": {"this_property": ["Our DFT code, r²SCAN+rVV10 single point with Bader charges (68 atoms, 72 k-points, spin-polarised): 6.4 min on 16 vCPUs (AMD EPYC)."]}}